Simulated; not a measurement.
{"formula": "Sc3Pt2Zn9", "space_group": "Immm", "property": "optical response and colour of a metal", "method": {"name": "r²SCAN", "program": "dft", "known_error": "In our tests on 21 metals, its reflectance near 633 nm missed the measured one by 4 percentage points in the median, but by 19 to 28 in copper, TiN and AuAl₂, and in an earlier test by 38 in VN."}, "notes": ["The spectrum is that of independent particles, without local fields or spin–orbit coupling. The free electrons' damping isn't calculated, but taken as 0.1 eV. The transitions between bands are smeared by 0.1 eV, and their lifetimes, which would smooth peaks and dips, are left out.", "A reflectance is a flat surface's at normal incidence, and the colour is that of its mirror reflection in daylight. They and ε are means over polarisations. The film is free-standing and has that mean ε, and the sunlight is AM1.5G. The sphere is far smaller than the wavelength, and a value for a range is a mean over photon energy.", "The lowest plasmon is taken as the first energy at which ε₁ rises through zero with an ε₂ under 2, or under 5 if that zero is sharp. The strongest peak of energy loss can lie far higher. Over 8 eV ε₁ often grazes zero, so the plasmon can be many eV wide, and another zero could have counted. Its energy hasn't been tested against measurement."], "structure": {"cell": {"a": 4.166, "b": 8.547, "c": 12.597}, "sites": [["Sc", "2a", 0, 0, 0], ["Sc", "4i", 0, 0, 0.3086], ["Pt", "4h", 0, 0.196, 0.5], ["Zn", "2d", 0.5, 0, 0.5], ["Zn", "8l", 0, 0.2775, 0.1309], ["Zn", "8l", 0, 0.3596, 0.3268]], "relaxed_in": "r²SCAN", "starting_structure": "a calculated one from the Alexandria database"}, "values": {"unscreened_plasma_energy_of_free_electrons_eV": 3.77, "least_unscreened_plasma_energy_over_polarisations_eV": 2.95, "polarisation_of_plasmon_and_onset": "along a", "lowest_plasmon_eV": 13.68, "interband_onset_eV": null, "reflectance_percent": {"450 nm": 47, "550 nm": 59, "633 nm": 62, "650 nm": 63}, "permittivity_at_633_nm": {"ε1": -7.8, "ε2": 17}, "interband_ε2": {"0.5 eV": 82, "0.75 eV": 56, "1 eV": 48, "1.25 eV": 39, "1.5 eV": 25, "2 eV": 17, "3 eV": 9.4, "5 eV": 9.4}, "plasmonic_quality_−ε1/ε2_at_633_nm": 0.45, "colour_CIELAB": {"L*": 81, "a*": 0, "b*": 11, "C*": 11}, "sunlight_absorbed_by_an_opaque_piece_percent": 36, "daylight_through_a_10_nm_film_percent": 30, "width_of_hyperbolic_range_eV": 0.0, "absorption_of_a_small_sphere_in_water_um2_per_um3": {"400 to 700 nm": 21, "700 to 1350 nm": 4.4}, "mean_interband_ε2_from_800_to_2500_nm": 47}, "ground_state": {"method": "r²SCAN", "program": "dft", "energy_above_hull_meV_per_atom": 58, "magnetic_order": "none"}, "notes_on_the_results": {"notes": ["The free electrons' plasma energy is 3.77 eV (4.8 along a, 3.3 along b and 3.0 along c). The plasmon is given for light polarised along a, where the crystal conducts best. That polarisation's ε₁ first rises through zero at 2.76 eV, but with an ε₂ of 8.3 that is too damped to count as a plasmon. The lowest zero that is sharp, or has little loss, is the plasmon at 13.68 eV.", "Up to 8 eV, the mean ε₂ of the transitions between bands has a local peak of 11 at 3.8 eV. For light polarised along a, the ε₂ of the transitions between bands is already over 1 at 0.3 eV, the lowest energy that is looked at, so no onset is given. A clear window, in which it stays under 1 just above the plasmon, is looked for only where the plasmon lies under 5 eV.", "At 633 nm, depending on the polarisation, it reflects 65% along a, 63% along b and 59% along c, a contrast of 7 points by the unrounded values.", "The absorption of a small sphere of it in water has no strong, clear peak between 0.5 and 5 eV, but rises to 57 μm² per μm³ by 5 eV. The sphere's plasmon needs ε₁ near −3.5 and a small ε₂.", "From 2.76 eV to 4.95 eV, ε₁ is negative for one polarisation and positive for another, and that is the widest of several such stretches. But to count as hyperbolic it has to be larger in size than ε₂ in both, and no such range is 0.05 eV wide. Within that stretch it comes nearest at 3.40 eV, where ε is 3.3 + 11i along a, −2.3 + 7.7i along b and 1.9 + 8.9i along c."]}, "run_times": {"this_property": ["r²SCAN single point with independent-particle optics (14 atoms, 288 k-points, 144-point k-mesh for the optics, 184 bands, k·p interpolation between the k-points): 3.5 min on 4 vCPUs (Intel Xeon)."]}}